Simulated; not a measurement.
{"formula": "TiO(IO3)2", "space_group": "Cmc2_1", "property": "second-order optical susceptibility", "method": {"name": "r²SCAN perturbation theory to third order, for the electrons at low frequency with the ions held, on the structure from r²SCAN+rVV10", "program": "The DFT code, with our own scripts for the figures over directions", "known_error": "In our tests on 17 crystals with gaps over 1.5 eV in r²SCAN, a main entry was typically 15% from the one measured with infrared light and at worst 3 times it, in NaNO₂, and small entries were far rougher."}, "notes": ["The response has local fields but no excitons, and keeps r²SCAN's own gap, which is about 2.8 eV on its k-mesh, though a mesh can miss the band edges.", "d is half of χ⁽²⁾, in Voigt's notation with x, y and z along a, b and c. Symmetry, and Kleinman's at low frequency, gives the entries that aren't listed, and all change sign in the inverted crystal.", "A powder's d is Kurtz and Perry's root mean square over orientations, which ignores phase matching. The largest d is a size, without its sign.", "Miller's ratio is the powder's d over the cube of the mean linear susceptibility.", "The values leave out spin–orbit coupling.", "The remaining notes are on the crystal's structure and ground state.", "The gap in r²SCAN+rVV10 is typically 20 to 30% too narrow, by our tests."], "values": {"powder_d_pm_per_V": 9.5, "largest_d_with_pump_and_harmonic_polarised_alike_pm_per_V": 21.0, "light_polarised_for_that_d": "along c", "d_pm_per_V": {"d33": -21.0, "d31": -2.14, "d32": -0.94}, "refractive_indices_for_light_polarised": {"along a": 1.985, "along b": 2.127, "along c": 2.296}, "miller_ratio_pm_per_V": 0.207}, "structure": {"cell": {"a": 10.173, "b": 8.062, "c": 7.186}, "sites": [["Ti", "4a", 0, 0.0054, 0], ["I", "8b", 0.2416, 0.3062, 0.2344], ["O", "4a", 0, 0.0752, 0.2328], ["O", "8b", 0.1369, 0.1678, 0.5429], ["O", "8b", 0.1378, 0.1701, 0.9266], ["O", "8b", 0.1695, 0.4918, 0.7356]], "relaxed_in": "r²SCAN+rVV10", "starting_structure": "a calculated one from the Materials Project"}, "ground_state": {"method": "r²SCAN+rVV10", "program": "dft", "energy_above_hull_meV_per_atom": 8, "magnetic_order": "none"}, "run_times": {"this_property": ["r²SCAN DFPT Raman tensors and χ⁽²⁾ with their ground state (20 atoms, 4×4×4 k-mesh, 180-point k-mesh for the density and further k-points of its own for the field's response): 2.1 min on 16 vCPUs (AMD EPYC)."]}}